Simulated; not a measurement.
{"formula": "H5As3O10", "space_group": "P-1", "property": "band gap", "method": {"name": "HSE06, without phonons or spin–orbit coupling, but for the values that name the coupling", "program": "dft"}, "notes": ["HSE06's band edges were sought on its k-mesh, at points where the ground state's bands lie at or near their edges, and where its own levels pointed to a narrower gap. So a place that symmetry doesn't fix is usually taken from those bands, and is only rough.", "Coordinates of k are in the reciprocal axes of the conventional cell."], "structure": {"cell": {"a": 4.666, "b": 5.645, "c": 7.128, "alpha": 100.49, "beta": 98.03, "gamma": 100.67}, "sites": [["H", "1a", 0, 0, 0], ["H", "2i", 0.2205, 0.6654, 0.8937], ["H", "2i", 0.439, 0.3009, 0.3293], ["As", "1f", 0.5, 0, 0.5], ["As", "2i", 0.1079, 0.2591, 0.7727], ["O", "2i", 0.0004, 0.794, 0.021], ["O", "2i", 0.1817, 0.735, 0.3979], ["O", "2i", 0.3228, 0.5515, 0.8169], ["O", "2i", 0.3341, 0.0633, 0.7229], ["O", "2i", 0.3096, 0.1986, 0.3945]], "relaxed_in": "r²SCAN+rVV10", "starting_structure": "a calculated one from the Materials Project"}, "values": {"band_gap_eV": 5.54, "gap_type": "indirect", "valence_top_at": "near k = (0.07, 0.15, −0.46)", "conduction_bottom_at": "Γ", "least_direct_gap_eV": 5.57, "least_direct_gap_at": "Γ", "band_gap_with_spin_orbit_eV": 5.54}, "ground_state": {"method": "r²SCAN+rVV10", "program": "dft", "energy_above_hull_meV_per_atom": 0, "band_gap_eV": 4.18, "magnetic_order": "none"}, "notes_on_the_results": {"notes": ["Spin–orbit coupling doesn't change the gap in r²SCAN on this structure, and so is taken not to change HSE06's."], "on_the_method": {"known_error": "In our tests on crystals other than halides to which it gave 4 to 6 eV, HSE06 missed 14 measured band gaps by 0.4 eV on average, nearly always too narrow, and 28 edges of absorption by as much, either way."}}, "run_times": {"this_property": ["HSE06 single point with band energies (18 atoms, 30 k-points, bands at 7 k-points): 15 s on 16 vCPUs (AMD EPYC).", "r²SCAN single point (18 atoms, 60 k-points): 12 s on 4 vCPUs (AMD EPYC).", "r²SCAN single point (18 atoms, 240 k-points): 9 s on 16 vCPUs (AMD EPYC).", "r²SCAN single point with band energies, 2 runs (18 atoms, 60 k-points): 7 s (bands at 30 k-points) and 11 s (bands at 212 k-points) on 16 vCPUs (AMD EPYC).", "r²SCAN+SOC single point with band energies (18 atoms, 60 k-points, with a search for the band edges over many further k-points): 14 s on 16 vCPUs (AMD EPYC).", "Together these used 16 vCPU-minutes.", "Of these, the runs added for a study of the band edges with spin–orbit coupling (methods run: r²SCAN, r²SCAN+SOC) used 12 vCPU-minutes.", "A calculation may also rest on runs that weren't added for it."]}}